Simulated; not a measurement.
{"formula": "La5Cu2Au5", "space_group": "C2/m", "property": "electric field gradients and quadrupole couplings", "method": {"name": "r²SCAN", "program": "dft", "known_error": "These runs use's own PAW data, which differ from the ground state's."}, "notes": ["The gradients are for atoms at rest. Vzz is the tensor's principal value of largest size. A coupling is the size of eQVzz/h, for the isotope's tabulated quadrupole moment Q (Stone, IAEA, INDC(NDS)-0833, 2021). A site's number counts its element's sites in the structure's order.", "Spin–orbit coupling is left out, which can move the gradients at and beside Au. In our tests it moved some heavy elements' by next to nothing, and Bi's in Bi₂Se₃ by over half.", "At La1, La2, La3 and Cu, a coarser mesh of k-points may change the gradient by up to a quarter, or by 0.04 × 10²¹ V/m² where it is small."], "caution": "Some of these results are doubtful; see the notes after them.", "structure": {"cell": {"a": 16.369, "b": 4.217, "c": 11.754, "beta": 132.02}, "sites": [["La", "2a", 0, 0, 0], ["La", "4i", 0.1001, 0, 0.4087], ["La", "4i", 0.1978, 0, 0.8145], ["Cu", "4i", 0.3612, 0, 0.7423], ["Au", "2d", 0, 0.5, 0.5], ["Au", "4i", 0.2568, 0, 0.3309], ["Au", "4i", 0.4309, 0, 0.1433]], "relaxed_in": "r²SCAN", "starting_structure": "a calculated one from the Alexandria database"}, "values": {"sites": {"La1": {"Vzz_1e21_V_per_m2": -4.26, "asymmetry": 0.83, "isotope": "139La", "quadrupole_coupling_size_MHz": 21.2, "highest_NQR_line_MHz": 4.22}, "La2": {"Vzz_1e21_V_per_m2": 5.59, "asymmetry": 0.39, "isotope": "139La", "quadrupole_coupling_size_MHz": 27.9, "highest_NQR_line_MHz": 5.88}, "La3": {"Vzz_1e21_V_per_m2": 5.67, "asymmetry": 0.6, "isotope": "139La", "quadrupole_coupling_size_MHz": 28.3, "highest_NQR_line_MHz": 5.83}, "Cu": {"Vzz_1e21_V_per_m2": 6.9, "asymmetry": 0.44, "isotope": "63Cu", "quadrupole_coupling_size_MHz": 36.7, "highest_NQR_line_MHz": 18.9}, "Au1": {"Vzz_1e21_V_per_m2": -21.6, "asymmetry": 0.01, "Vzz_axis": "at 18° to its shortest bond (to Au)", "isotope": "197Au", "quadrupole_coupling_size_MHz": 285, "highest_NQR_line_MHz": 143}, "Au2": {"Vzz_1e21_V_per_m2": 28.0, "asymmetry": 0.36, "Vzz_axis": "at 87° to its shortest bond (to Cu)", "isotope": "197Au", "quadrupole_coupling_size_MHz": 371, "highest_NQR_line_MHz": 189}, "Au3": {"Vzz_1e21_V_per_m2": -26.9, "asymmetry": 0.09, "Vzz_axis": "towards a neighbouring Cu", "isotope": "197Au", "quadrupole_coupling_size_MHz": 356, "highest_NQR_line_MHz": 178}}}, "ground_state": {"method": "r²SCAN", "program": "dft", "energy_above_hull_meV_per_atom": 42, "magnetic_order": "none"}, "notes_on_the_results": {"notes": ["By Löwdin's projections in the DFT code, Au1's d orbitals hold 9.64 electrons, and dxy + dx²−y² − (dxz + dyz)/2 − dz² is −0.01, with z along the axis of Vzz; Au2's d orbitals hold 9.58 electrons, and dxy + dx²−y² − (dxz + dyz)/2 − dz² is +0.01, with z along the axis of Vzz; Au3's d orbitals hold 9.59 electrons, and dxy + dx²−y² − (dxz + dyz)/2 − dz² is +0.01, with z along the axis of Vzz. These counts move charge from anions to cations, so they compare only between sites with like neighbours, and to about 0.03 electron. A positive imbalance makes Vzz more positive, but uneven p orbitals, which aren't counted, often outweigh it.", "The gradient at Au1, Au2 and Au3 is less sure than the known error says. Those of linear gold(I) were 11 to 38% too small, and those of square-planar gold(III) up to 1.9 mm/s off, most of all where the measured one is near zero.", "Where the asymmetry is near 1, Vzz's sign and axis say little."]}, "run_times": {"this_property": ["r²SCAN single point with electric field gradients (12 atoms, 648 k-points): 81 s on 16 vCPUs (Intel Xeon).", "r²SCAN single point with electric field gradients on a coarser k-mesh as a check (12 atoms, 288 k-points): 2.2 min on 4 vCPUs (Intel Xeon).", "r²SCAN single point (12 atoms, 288 k-points): 27 s on 16 vCPUs (AMD EPYC).", "Together these used 38 vCPU-minutes."]}}